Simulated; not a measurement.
{"material": "amorphous Ga₀.₆Al₀.₄O₁.₅ on monolayer MoTe₂", "family": "amorphous insulators on monolayer channels", "design": {"channel": "MoTe2", "host": "Ga", "guest": "Al", "share": 0.4, "nitrogen": 0}, "what": "one periodic stack of amorphous Ga₀.₆Al₀.₄O₁.₅ and monolayer MoTe₂, with two interfaces", "formula": "Al27Ga41Mo12H8O106Te24", "method": "A stack is periodic, with one perfect trigonal prismatic sheet of 12 formula units between the two faces of a film of the insulator. The film was melted and quenched alone by the learned potential PET-MAD, with every mass set to 25 u, and four hydrogens on each face, which extra anions balance (two H₂O in an oxide). Restraints kept it within 21 Å, the anions apart, and each hydrogen on an anion near its face. That potential, with D3's dispersion, laid the sheet on the film and set the stack's height. Then r²SCAN+rVV10 relaxed its atoms for up to about eight steps at Γ, and r²SCAN at one other k-point lined up the sheet and the film's middle by the potentials at their atoms. The insulator's edges are medians over 6 cells of the glass alone, which PET-MAD quenched and r²SCAN relaxed. They are from PBE0 with 1/ε∞ of exact exchange, in one snapshot of PET-MAD's zero-point and 300 K vibrations. The sheet is cut from the 2H crystal, as r²SCAN+rVV10 relaxes that. Its edges are the free sheet's in HSE06, each moved as spin–orbit coupling moves r²SCAN's. The code is our DFT code, but for the crystal, the spin–orbit shifts and the glass's ε∞, which are VASP's.", "check_against_measurements": {"summary": "This method failed its check, against 20 barriers for holes by photoemission on MoS₂ and WS₂ of one or more layers. A change of insulator was 1.31 eV off (root mean square), where 0.5 was allowed and predicting no change gives 1.28. The values were 1.0 eV off, and the worst, one each of TiO₂ and ZnO, 2.5 eV. Three changes of channel on silica were 0.95 eV off, against 0.57. Six conduction edges by internal photoemission were from 0.4 eV too low to 1.4 eV too high. These figures are from before hydrogen was tethered to the anions in the melt. The channel's gap, which the barrier for electrons subtracts, is unchecked, as are the density, the permittivity and the bonds.", "properties": {}}, "caveats": ["The barriers rest on the dipoles of the film's faces, which the potential and the assumed amount of hydrogen set, and the standard errors leave that out. The potential feels no long-range field, and nothing keeps a film unpolarised. So a stack's barriers are for the film's middle, between faces whose own can differ by 2 eV. An insulator that is grown on a sheet may meet it quite differently, and its screening of the sheet's gap isn't included.", "A stack has a gap if r²SCAN gives it over 0.3 eV at its one k-point. The others are averaged in, and the mean is unsound if they are the majority.", "By our own rule, a cell is partly crystallised if its cations' strongest Bragg peak is over half a perfect crystal's. Glassy ones have 0.15 to 0.4 of it, and some lie between.", "The hybrid's gaps of these glasses can miss those of real films by about 2 eV either way. Silica's is 9.9 eV against a measured 8.9 (Afanas'ev and Stesmans, 2000).", "The quick quench leaves defects in some films, such as molecules of water, or silicon with under four anions."], "this_stack": {"electron_barrier_ev": 0.352, "hole_barrier_ev": 3.659, "r2scan_gap_at_one_k_point_ev": 1.515}, "mean_of_all_stacks": {"electron_barrier_ev": 0.265, "hole_barrier_ev": 3.745, "percent_with_a_gap": 100.0}, "partly_crystallised": false, "strongest_bragg_peak_of_the_cations": 0.19, "closest_pair_across_without_hydrogen": {"atoms": "Te–O", "angstrom": 3.15}, "hydrogens_on_no_anion": 0, "oxygens_with_two_or_more_hydrogens": 0, "quench_ps": 15.6, "structure_from_learned_potential": {"lattice_angstrom": [[12.271, 0.0, 0.0], [-6.135, 10.627, 0.0], [0.0, 0.0, 26.265]], "sites_fractional": [["Mo", 0.1795, 0.6755, 0.0581], ["Te", 0.8472, 0.343, 0.9897], ["Te", 0.8473, 0.3412, 0.1268], ["Mo", 0.3461, 0.0079, 0.057], ["Te", 0.0118, 0.6744, 0.99], ["Te", 0.0134, 0.676, 0.1271], ["Mo", 0.1802, 0.1756, 0.0573], ["Te", 0.8453, 0.8401, 0.9893], ["Te", 0.8466, 0.842, 0.1267], ["Mo", 0.3473, 0.5111, 0.0579], ["Te", 0.0128, 0.1746, 0.9893], ["Te", 0.0137, 0.1759, 0.1258], ["Mo", 0.5135, 0.8417, 0.0579], ["Te", 0.18, 0.5093, 0.9895], ["Te", 0.1794, 0.5088, 0.1266], ["Mo", 0.5134, 0.3418, 0.0575], ["Te", 0.1793, 0.0079, 0.9887], ["Te", 0.181, 0.0099, 0.1255], ["Mo", 0.6793, 0.675, 0.0587], ["Te", 0.3468, 0.3441, 0.9897], ["Te", 0.3471, 0.3435, 0.1252], ["Mo", 0.8464, 0.0078, 0.0578], ["Te", 0.5145, 0.6754, 0.9893], ["Te", 0.5128, 0.6759, 0.1271], ["Mo", 0.6813, 0.1753, 0.0576], ["Te", 0.3463, 0.8407, 0.9893], ["Te", 0.3465, 0.8421, 0.1261], ["Mo", 0.847, 0.5082, 0.0593], ["Te", 0.5143, 0.1744, 0.9893], ["Te", 0.5136, 0.1748, 0.1245], ["Mo", 0.0132, 0.8422, 0.0579], ["Te", 0.6819, 0.5086, 0.9912], ["Te", 0.6783, 0.5069, 0.127], ["Mo", 0.0135, 0.3424, 0.0578], ["Te", 0.68, 0.0076, 0.9894], ["Te", 0.6802, 0.0087, 0.1262], ["Ga", 0.5279, 0.9818, 0.3487], ["O", 0.3088, 0.8057, 0.5085], ["O", 0.1553, 0.5627, 0.4941], ["O", 0.2239, 0.9574, 0.4594], ["O", 0.5348, 0.2268, 0.4237], ["O", 0.9943, 0.2438, 0.4108], ["Al", 0.6181, 0.4179, 0.6512], ["O", 0.3889, 0.0575, 0.5609], ["Al", 0.6684, 0.5238, 0.3802], ["O", 0.4502, 0.8158, 0.7928], ["Ga", 0.4683, 0.7296, 0.3042], ["Ga", 0.3735, 0.4791, 0.3049], ["O", 0.9504, 0.2779, 0.5217], ["O", 0.9084, 0.3585, 0.6301], ["O", 0.7073, 0.5619, 0.7846], ["Ga", 0.8985, 0.3661, 0.701], ["O", 0.6525, 0.7244, 0.4331], ["Al", 0.7873, 0.7197, 0.7631], ["O", 0.8902, 0.4902, 0.739], ["O", 0.9734, 0.0818, 0.6829], ["O", 0.0318, 0.3797, 0.2389], ["Al", 0.6394, 0.6769, 0.5031], ["Al", 0.3462, 0.9411, 0.711], ["Al", 0.9945, 0.8886, 0.8096], ["O", 0.5414, 0.1394, 0.6385], ["O", 0.7684, 0.2082, 0.7243], ["O", 0.833, 0.8349, 0.8115], ["O", 0.0553, 0.2283, 0.6072], ["O", 0.1513, 0.6253, 0.7698], ["O", 0.3361, 0.5627, 0.7443], ["O", 0.4119, 0.7145, 0.4349], ["O", 0.7359, 0.4424, 0.6058], ["O", 0.2382, 0.2238, 0.4088], ["O", 0.728, 0.4685, 0.4288], ["O", 0.3775, 0.4355, 0.5838], ["Al", 0.8372, 0.1124, 0.3931], ["O", 0.3604, 0.8082, 0.696], ["Ga", 0.819, 0.9391, 0.6883], ["O", 0.6272, 0.4053, 0.333], ["Al", 0.0849, 0.3754, 0.6322], ["O", 0.1953, 0.9626, 0.2566], ["Ga", 0.3771, 0.1349, 0.6217], ["Ga", 0.5877, 0.5903, 0.826], ["O", 0.4445, 0.6025, 0.3542], ["O", 0.2923, 0.9801, 0.657], ["O", 0.2487, 0.9012, 0.7633], ["O", 0.7498, 0.2405, 0.4515], ["Ga", 0.8322, 0.4142, 0.4529], ["Ga", 0.3143, 0.7016, 0.7534], ["Al", 0.0114, 0.8599, 0.7058], ["Ga", 0.7845, 0.5547, 0.5499], ["Al", 0.0153, 0.378, 0.3732], ["Al", 0.9037, 0.248, 0.2662], ["O", 0.7555, 0.8715, 0.6268], ["Ga", 0.528, 0.243, 0.3554], ["O", 0.086, 0.5114, 0.3259], ["Ga", 0.3581, 0.1285, 0.2605], ["O", 0.9778, 0.1448, 0.2554], ["Ga", 0.4906, 0.5861, 0.7083], ["O", 0.4941, 0.0532, 0.739], ["O", 0.6138, 0.8319, 0.5068], ["O", 0.3251, 0.5894, 0.2704], ["O", 0.8935, 0.2455, 0.334], ["Ga", 0.0417, 0.1319, 0.7489], ["O", 0.5241, 0.4793, 0.4099], ["Ga", 0.3675, 0.4011, 0.5148], ["O", 0.6985, 0.2142, 0.5549], ["O", 0.1827, 0.4592, 0.4031], ["O", 0.959, 0.4785, 0.4034], ["Ga", 0.9579, 0.8621, 0.5478], ["O", 0.4318, 0.4351, 0.8154], ["Ga", 0.1594, 0.3027, 0.4292], ["Ga", 0.9529, 0.1412, 0.5545], ["Al", 0.8529, 0.6713, 0.2958], ["O", 0.429, 0.3004, 0.5023], ["O", 0.7173, 0.9499, 0.7353], ["O", 0.4633, 0.5655, 0.4895], ["O", 0.6636, 0.0503, 0.3921], ["Al", 0.581, 0.1097, 0.4362], ["O", 0.6474, 0.3496, 0.7055], ["O", 0.0578, 0.3922, 0.7019], ["O", 0.8272, 0.9533, 0.3803], ["Ga", 0.5479, 0.0716, 0.5734], ["Ga", 0.1471, 0.841, 0.6259], ["Ga", 0.6051, 0.4357, 0.2644], ["Ga", 0.3933, 0.7805, 0.6297], ["Al", 0.076, 0.0875, 0.6281], ["O", 0.4187, 0.4065, 0.7094], ["O", 0.7825, 0.0561, 0.5614], ["Ga", 0.6641, 0.8904, 0.5738], ["O", 0.1928, 0.2855, 0.7563], ["Ga", 0.2643, 0.9316, 0.5207], ["O", 0.2001, 0.3562, 0.3008], ["Al", 0.4896, 0.612, 0.4215], ["Al", 0.2058, 0.4204, 0.7228], ["Ga", 0.4549, 0.6025, 0.5914], ["Ga", 0.6105, 0.1703, 0.2523], ["O", 0.9615, 0.7508, 0.7691], ["O", 0.3667, 0.1732, 0.3296], ["Ga", 0.7279, 0.4297, 0.7668], ["O", 0.6605, 0.0194, 0.8151], ["O", 0.6235, 0.5615, 0.8898], ["Ga", 0.6129, 0.183, 0.7006], ["O", 0.5964, 0.7464, 0.8512], ["Ga", 0.0367, 0.6569, 0.7439], ["O", 0.0587, 0.9885, 0.7539], ["Ga", 0.4689, 0.8378, 0.4882], ["Al", 0.1593, 0.4759, 0.2764], ["Ga", 0.498, 0.2226, 0.8315], ["O", 0.0114, 0.0289, 0.5633], ["O", 0.0532, 0.9333, 0.6455], ["O", 0.4686, 0.3103, 0.6301], ["Al", 0.3504, 0.3201, 0.7658], ["Ga", 0.7675, 0.1478, 0.505], ["O", 0.5774, 0.1422, 0.3215], ["O", 0.1381, 0.4877, 0.5814], ["O", 0.1119, 0.0811, 0.3205], ["O", 0.8617, 0.4651, 0.5236], ["Ga", 0.769, 0.8921, 0.4513], ["Al", 0.1032, 0.4112, 0.5218], ["O", 0.6219, 0.6887, 0.5723], ["O", 0.4272, 0.974, 0.4038], ["Ga", 0.5602, 0.3865, 0.4613], ["O", 0.4393, 0.0343, 0.2365], ["Al", 0.8103, 0.3583, 0.5806], ["O", 0.4699, 0.6743, 0.6553], ["O", 0.7618, 0.5625, 0.2505], ["O", 0.1982, 0.3496, 0.4979], ["O", 0.458, 0.4391, 0.2606], ["O", 0.9317, 0.1524, 0.7856], ["Al", 0.2269, 0.6573, 0.5516], ["Ga", 0.0725, 0.907, 0.3102], ["Ga", 0.2381, 0.618, 0.4322], ["O", 0.9967, 0.6944, 0.3214], ["O", 0.7555, 0.6649, 0.348], ["O", 0.8602, 0.7079, 0.5861], ["O", 0.381, 0.6867, 0.5665], ["O", 0.8215, 0.0592, 0.4612], ["O", 0.3567, 0.1881, 0.7879], ["Ga", 0.7362, 0.7101, 0.6274], ["O", 0.1842, 0.7206, 0.3977], ["O", 0.4358, 0.8582, 0.305], ["O", 0.4661, 0.3003, 0.8845], ["O", 0.4202, 0.0481, 0.8437], ["O", 0.1222, 0.9568, 0.8498], ["O", 0.2671, 0.2132, 0.239], ["Al", 0.3392, 0.342, 0.6415], ["Ga", 0.7649, 0.8237, 0.3335], ["O", 0.8377, 0.7953, 0.7015], ["O", 0.7586, 0.1893, 0.236], ["Al", 0.7798, 0.0998, 0.7684], ["Al", 0.2275, 0.1109, 0.3687], ["Al", 0.2581, 0.8922, 0.4085], ["O", 0.6077, 0.6877, 0.7594], ["O", 0.2283, 0.7486, 0.6056], ["O", 0.6556, 0.2971, 0.8093], ["O", 0.058, 0.7485, 0.6843], ["O", 0.1088, 0.8561, 0.5566], ["O", 0.5343, 0.2681, 0.2412], ["Ga", 0.2608, 0.0118, 0.8112], ["Ga", 0.6187, 0.8421, 0.7913], ["Al", 0.1369, 0.2001, 0.2783], ["O", 0.6311, 0.5679, 0.6639], ["O", 0.6629, 0.5422, 0.5088], ["Al", 0.0505, 0.6142, 0.3599], ["O", 0.8265, 0.8192, 0.5012], ["O", 0.6368, 0.8024, 0.294], ["O", 0.9067, 0.8389, 0.2897], ["O", 0.5611, 0.0222, 0.4949], ["O", 0.5371, 0.9207, 0.5996], ["O", 0.242, 0.1759, 0.6331], ["O", 0.182, 0.9452, 0.3647], ["Ga", 0.4982, 0.9845, 0.8032], ["O", 0.2362, 0.4014, 0.6593], ["H", 0.3382, 0.3033, 0.24], ["H", 0.4215, 0.9589, 0.2565], ["H", 0.2095, 0.9, 0.2407], ["H", 0.9257, 0.0546, 0.2592], ["H", 0.6713, 0.783, 0.8721], ["H", 0.5976, 0.4735, 0.8931], ["H", 0.3989, 0.2396, 0.9056], ["H", 0.4271, 0.389, 0.8474]]}, "structure_after_r2scan": {"lattice_angstrom": [[12.271, 0.0, 0.0], [-6.135, 10.627, 0.0], [0.0, 0.0, 26.265]], "sites_fractional": [["Mo", 0.2419, 0.6949, 0.0589], ["Te", 0.9106, 0.3628, 0.9895], ["Te", 0.9083, 0.3603, 0.1269], ["Mo", 0.4093, 0.0272, 0.0582], ["Te", 0.0756, 0.695, 0.9903], ["Te", 0.0754, 0.6952, 0.1276], ["Mo", 0.2415, 0.1948, 0.0588], ["Te", 0.9081, 0.8597, 0.99], ["Te", 0.9091, 0.8612, 0.1273], ["Mo", 0.4094, 0.5323, 0.0595], ["Te", 0.0756, 0.1948, 0.99], ["Te", 0.0753, 0.195, 0.1268], ["Mo", 0.5766, 0.8624, 0.0591], ["Te", 0.2427, 0.5296, 0.9903], ["Te", 0.2409, 0.5281, 0.1279], ["Mo", 0.5765, 0.3612, 0.0583], ["Te", 0.2425, 0.0287, 0.9899], ["Te", 0.2442, 0.0294, 0.1263], ["Mo", 0.7418, 0.6938, 0.0591], ["Te", 0.4081, 0.3649, 0.9925], ["Te", 0.4101, 0.3632, 0.1265], ["Mo", 0.909, 0.0272, 0.0583], ["Te", 0.5769, 0.6971, 0.9909], ["Te", 0.5768, 0.6964, 0.1284], ["Mo", 0.7448, 0.1944, 0.0575], ["Te", 0.4091, 0.8606, 0.9901], ["Te", 0.4091, 0.8613, 0.1272], ["Mo", 0.9094, 0.5276, 0.0589], ["Te", 0.5764, 0.1941, 0.9896], ["Te", 0.5785, 0.1939, 0.1252], ["Mo", 0.0757, 0.8618, 0.0586], ["Te", 0.7437, 0.5277, 0.9907], ["Te", 0.7414, 0.5259, 0.1272], ["Mo", 0.0759, 0.3622, 0.0585], ["Te", 0.7428, 0.0265, 0.9895], ["Te", 0.7441, 0.0291, 0.1271], ["Ga", 0.5174, 0.9816, 0.3473], ["O", 0.2998, 0.8034, 0.5099], ["O", 0.1455, 0.5608, 0.4942], ["O", 0.2119, 0.9521, 0.4593], ["O", 0.5214, 0.2235, 0.4225], ["O", 0.9823, 0.242, 0.4122], ["Al", 0.6068, 0.4138, 0.6507], ["O", 0.3767, 0.0537, 0.5612], ["Al", 0.6544, 0.5197, 0.3798], ["O", 0.4421, 0.8102, 0.7912], ["Ga", 0.4533, 0.7266, 0.3053], ["Ga", 0.3584, 0.4754, 0.3064], ["O", 0.9382, 0.2754, 0.5217], ["O", 0.8974, 0.3553, 0.6299], ["O", 0.6953, 0.5548, 0.7835], ["Ga", 0.8871, 0.3609, 0.7008], ["O", 0.6399, 0.7224, 0.434], ["Al", 0.771, 0.7119, 0.7611], ["O", 0.88, 0.4854, 0.739], ["O", 0.9615, 0.0778, 0.6822], ["O", 0.0189, 0.3774, 0.2405], ["Al", 0.6274, 0.6743, 0.5033], ["Al", 0.334, 0.9352, 0.711], ["Al", 0.978, 0.8827, 0.8089], ["O", 0.5282, 0.1338, 0.6392], ["O", 0.7572, 0.202, 0.7235], ["O", 0.8158, 0.8314, 0.8076], ["O", 0.0437, 0.2245, 0.6068], ["O", 0.1399, 0.6214, 0.7693], ["O", 0.3238, 0.5569, 0.7441], ["O", 0.4007, 0.7126, 0.4353], ["O", 0.724, 0.4389, 0.6052], ["O", 0.2268, 0.2209, 0.4091], ["O", 0.7155, 0.4651, 0.4283], ["O", 0.367, 0.4312, 0.584], ["Al", 0.8257, 0.1108, 0.3929], ["O", 0.3468, 0.8017, 0.6958], ["Ga", 0.8075, 0.9349, 0.6878], ["O", 0.6124, 0.4018, 0.3328], ["Al", 0.0735, 0.3714, 0.632], ["O", 0.179, 0.9615, 0.2563], ["Ga", 0.3652, 0.1305, 0.6223], ["Ga", 0.5769, 0.5809, 0.8273], ["O", 0.4313, 0.5996, 0.3554], ["O", 0.2795, 0.9748, 0.6572], ["O", 0.2346, 0.8938, 0.7627], ["O", 0.7355, 0.2379, 0.4522], ["Ga", 0.8197, 0.4112, 0.4525], ["Ga", 0.3035, 0.6962, 0.7537], ["Al", 0.9976, 0.8541, 0.7051], ["Ga", 0.7719, 0.5511, 0.5495], ["Al", 0.0039, 0.3752, 0.3734], ["Al", 0.8894, 0.245, 0.2663], ["O", 0.7442, 0.8682, 0.6262], ["Ga", 0.5144, 0.2384, 0.3536], ["O", 0.0747, 0.5095, 0.327], ["Ga", 0.343, 0.1273, 0.2579], ["O", 0.9631, 0.1425, 0.2547], ["Ga", 0.4783, 0.5804, 0.7087], ["O", 0.4822, 0.0462, 0.7391], ["O", 0.6011, 0.8284, 0.5079], ["O", 0.3118, 0.5871, 0.2722], ["O", 0.8821, 0.2418, 0.3348], ["Ga", 0.0304, 0.1272, 0.7482], ["O", 0.5113, 0.4762, 0.4104], ["Ga", 0.3561, 0.3979, 0.5148], ["O", 0.6861, 0.2109, 0.5555], ["O", 0.1714, 0.4568, 0.4037], ["O", 0.9474, 0.4755, 0.4041], ["Ga", 0.9462, 0.859, 0.5478], ["O", 0.422, 0.4266, 0.816], ["Ga", 0.1478, 0.2999, 0.4292], ["Ga", 0.9414, 0.1384, 0.5539], ["Al", 0.8394, 0.6691, 0.2966], ["O", 0.4186, 0.2974, 0.5027], ["O", 0.7057, 0.9447, 0.7347], ["O", 0.4508, 0.5625, 0.4898], ["O", 0.6522, 0.0497, 0.3916], ["Al", 0.5683, 0.1071, 0.4354], ["O", 0.6375, 0.3453, 0.7044], ["O", 0.0463, 0.3865, 0.7016], ["O", 0.8167, 0.952, 0.381], ["Ga", 0.5357, 0.0686, 0.5739], ["Ga", 0.1345, 0.8366, 0.6257], ["Ga", 0.5898, 0.4328, 0.2639], ["Ga", 0.3817, 0.7759, 0.6298], ["Al", 0.0639, 0.0837, 0.6277], ["O", 0.4062, 0.401, 0.7095], ["O", 0.7712, 0.0535, 0.5615], ["Ga", 0.6524, 0.8885, 0.5741], ["O", 0.182, 0.2795, 0.7558], ["Ga", 0.253, 0.9277, 0.5206], ["O", 0.1849, 0.3524, 0.3024], ["Al", 0.4775, 0.6095, 0.4218], ["Al", 0.1941, 0.4144, 0.7227], ["Ga", 0.4441, 0.5981, 0.5919], ["Ga", 0.5946, 0.1672, 0.249], ["O", 0.9466, 0.7453, 0.7682], ["O", 0.3528, 0.1692, 0.3281], ["Ga", 0.7173, 0.4238, 0.766], ["O", 0.6506, 0.0123, 0.8153], ["O", 0.6234, 0.5601, 0.8899], ["Ga", 0.601, 0.1778, 0.7012], ["O", 0.5724, 0.7292, 0.8499], ["Ga", 0.0253, 0.6538, 0.7439], ["O", 0.0437, 0.9819, 0.7528], ["Ga", 0.4586, 0.8366, 0.4877], ["Al", 0.1467, 0.4734, 0.277], ["Ga", 0.4873, 0.2119, 0.8301], ["O", 0.9991, 0.0255, 0.5631], ["O", 0.0401, 0.9287, 0.6449], ["O", 0.4571, 0.3058, 0.6301], ["Al", 0.3395, 0.3138, 0.7662], ["Ga", 0.7538, 0.1444, 0.505], ["O", 0.5651, 0.1399, 0.3195], ["O", 0.1262, 0.484, 0.5814], ["O", 0.0976, 0.0798, 0.3205], ["O", 0.8495, 0.4616, 0.5233], ["Ga", 0.7586, 0.8902, 0.4511], ["Al", 0.0913, 0.4085, 0.5215], ["O", 0.6103, 0.6835, 0.5724], ["O", 0.4158, 0.9723, 0.4032], ["Ga", 0.5473, 0.3816, 0.4602], ["O", 0.4232, 0.0324, 0.2356], ["Al", 0.7995, 0.3555, 0.5803], ["O", 0.4599, 0.6702, 0.6558], ["O", 0.7464, 0.56, 0.252], ["O", 0.1867, 0.3465, 0.4982], ["O", 0.4435, 0.4375, 0.2621], ["O", 0.9204, 0.1478, 0.7846], ["Al", 0.216, 0.6538, 0.5519], ["Ga", 0.0597, 0.9064, 0.3098], ["Ga", 0.2268, 0.6162, 0.4318], ["O", 0.9821, 0.6912, 0.3228], ["O", 0.7412, 0.6626, 0.3489], ["O", 0.8489, 0.7044, 0.5857], ["O", 0.3685, 0.6813, 0.5679], ["O", 0.808, 0.0566, 0.4614], ["O", 0.3449, 0.1803, 0.7871], ["Ga", 0.725, 0.7063, 0.6274], ["O", 0.1719, 0.7184, 0.398], ["O", 0.42, 0.8543, 0.306], ["O", 0.4666, 0.2987, 0.8815], ["O", 0.4073, 0.0384, 0.8425], ["O", 0.1072, 0.9497, 0.8484], ["O", 0.2522, 0.2128, 0.2387], ["Al", 0.3279, 0.3377, 0.6416], ["Ga", 0.7534, 0.8223, 0.3341], ["O", 0.824, 0.7886, 0.6996], ["O", 0.7446, 0.1869, 0.2368], ["Al", 0.768, 0.0941, 0.7681], ["Al", 0.2153, 0.1098, 0.3674], ["Al", 0.2465, 0.8903, 0.4073], ["O", 0.5969, 0.6816, 0.7588], ["O", 0.2154, 0.744, 0.6059], ["O", 0.6429, 0.285, 0.8051], ["O", 0.044, 0.7427, 0.6837], ["O", 0.0974, 0.8535, 0.5564], ["O", 0.5185, 0.266, 0.2407], ["Ga", 0.2473, 0.0039, 0.811], ["Ga", 0.6127, 0.8358, 0.7923], ["Al", 0.1216, 0.1977, 0.2775], ["O", 0.6199, 0.5632, 0.6637], ["O", 0.6512, 0.5395, 0.5083], ["Al", 0.0376, 0.6116, 0.3602], ["O", 0.8148, 0.8172, 0.5015], ["O", 0.6231, 0.8047, 0.2974], ["O", 0.8929, 0.8366, 0.2908], ["O", 0.5499, 0.0202, 0.4946], ["O", 0.5247, 0.9175, 0.5998], ["O", 0.2298, 0.1712, 0.6337], ["O", 0.169, 0.9435, 0.3645], ["Ga", 0.488, 0.9764, 0.8032], ["O", 0.2249, 0.3971, 0.6591], ["H", 0.3226, 0.3028, 0.2388], ["H", 0.4018, 0.955, 0.2546], ["H", 0.1793, 0.9037, 0.2315], ["H", 0.9107, 0.052, 0.2534], ["H", 0.6189, 0.7581, 0.8813], ["H", 0.6065, 0.4749, 0.8942], ["H", 0.41, 0.248, 0.9083], ["H", 0.4219, 0.3787, 0.8473]]}, "definitions": "The barrier for holes is the channel's valence edge less the insulator's, and that for electrons is the insulator's conduction edge less the channel's. By our own rule, the glass's valence edge passes over one filled level for every 20 anions, which in oxides usually puts it 0.2 to 0.7 eV under the highest, and with nitrogen can put it further. Its conduction edge passes over up to as many empty levels that are spread over fewer than ten atoms.", "run_times": ["r²SCAN and HSE06 on the channel in our DFT code, 2 runs (3 to 12 atoms): 17 to 235 s each on 16 vCPUs (AMD EPYC, Intel Xeon).", "melt, quench and vibrations of the glass with PET-MAD, 6 runs (125 atoms): 1,431 to 3,516 s each on 4 vCPUs (AMD EPYC, Intel Xeon).", "r²SCAN relaxation of the glass in our DFT code, 6 runs (125 atoms): 185 to 654 s each on 16 vCPUs (AMD EPYC, Intel Xeon).", "levels of the glass in our DFT code, once with HSE06 and twice with dielectric-dependent PBE0, 6 runs (125 atoms): 289 to 630 s each on 16 vCPUs (AMD EPYC, Intel Xeon).", "melt and quench of the film with PET-MAD, 16 runs (182 atoms): 1,512 to 4,133 s each on 4 vCPUs (AMD EPYC, Intel Xeon).", "relaxation of the sheet on the film with PET-MAD and D3, 16 runs (218 atoms): 268 to 1,009 s each on 4 vCPUs (AMD EPYC, Intel Xeon).", "r²SCAN+rVV10 relaxation of the stack in our DFT code, 16 runs (218 atoms): 98 to 189 s each on 16 vCPUs (AMD EPYC, Intel Xeon)."]}